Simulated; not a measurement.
{"property": "core-level binding energies and their shifts (XPS)", "surface": "bare amorphous InGaZnO₄", "species": "B2H6 (diborane), adsorbed whole. Its H is near enough to the surface's Zn for a long or partial bond.", "structure_from": "r²SCAN+rVV10 in our DFT code relaxed it, after a search with a learned potential. It's the lowest structure found in which the adsorbate stays whole, but the search also met a lower product of a reaction. In that functional it lies at -0.77 eV from the clean slab and the free adsorbate.", "slab": "The slab was cut from a glass that the learned potential PET-MAD-S 1.6 quenched from the melt, and that r²SCAN+rVV10 relaxed to zero stress. Its lower part is held, and carries three split water molecules. That potential placed the water, and annealed the slab, and r²SCAN+rVV10 then chose among several forms. Here its cell has 51 O, 12 Zn, 12 In, 12 Ga, 12 H and 2 B in all, on 1.16 nm², which makes 0.86 of the added species per nm². This is one patch of 1.2 nm² of one glass, whose sites differ from each other and from other patches'.", "definition": "A binding energy is the energy that takes one electron out of that atom's core shell, with the other electrons relaxed and the nuclei held, as in the main line of an X-ray photoelectron spectrum (XPS). It counts from the clean face's vacuum level, with the substrate's own lines held where they are on the clean face, as spectra are aligned in practice. A measured spectrum counts from the sample's Fermi level, and so lies several eV lower, so it's the distances between the lines here, the substrate's included, that compare with one. A shift is this line less the other, so that a positive one is a higher binding energy. Its initial-state part is the change in the depth of the shell's Kohn–Sham level without a hole, and its final-state part is the rest, which is negative where the hole is better screened. Satellites, multiplets and vibrations are left out.", "method": "Plane-wave PAW DFT in VASP 6.6.1, in r²SCAN, HSE06 and PBEsol, all on that one structure, with a cutoff of 450 eV, real-space projectors, Gaussian smearing of 0.05 eV, the Γ point, and the Coulomb kernel cut off across the vacuum. The PAW files are O, Zn, In_d, Ga_d, H and B. Each energy is the difference of two self-consistent total energies, with and without the hole (ΔSCF). The hole is spherical and has no spin, and the rest of the core is frozen. The runs have no spin. The electron leaves the slab. Our own classical correction turns the thin slab, with a hole in every cell, into a thick solid with one hole. It treats the hole as a charge in a layered dielectric (after Komsa and Pasquarello, Phys. Rev. Lett. 110, 095505, 2013), whose permittivity is the slab's own answer to a field in r²SCAN. With a hole the bands' fillings are held, with few or no empty bands, so VASP's warnings of too few bands and of their order are expected. The energy is minimised until a step gains under 3 meV, or for at most 16 steps (twice, if those still gain over 30), in PBEsol from the ground state's orbitals, and then in each other functional from the last one's. That aims at the state which grows out of the ground state, though where the hole pulls an empty level down, electrons can drift into it. Charges are Bader's, from critic2, and count the hole's own. They're only a rough guide to a shift, since a hole makes its atom's basin swell, and the border between two atoms of one element moves easily. So a species' gain of Bader electrons overstates what the hole draws from the slab, most of all where its atom is bonded to the surface. A bond here is a distance within about 0.4 Å of the sum of two covalent radii.", "scale": "The calculation gives only differences, so each functional is made to match one measured line of each element, which no shift depends on: B 1s at 199.98 eV in BCl3 gas (as given by Beach, 1985); Ga 2p3/2 at 1116.4 eV from the Fermi level in gallium (as given by the X-Ray Data Booklet), with HSE06 made to match r²SCAN on GaMe3 gas instead; In 3d5/2 at 443.9 eV from the Fermi level in indium (as given by the X-Ray Data Booklet), with HSE06 made to match r²SCAN on InMe3 gas instead; O 1s at 539.9 eV in H2O gas (as given by Ozaki et al., 2016); Zn 2p3/2 at 1021.8 eV from the Fermi level in zinc (as given by the X-Ray Data Booklet), with HSE06 made to match r²SCAN on ZnMe2 gas instead. ", "known_errors": "Our lab check was on OH, water and small molecules on oxides, half of them on TiO₂. r²SCAN missed 14 measured shifts between two lines of one element in one sample by 0.30 eV on average, or 11% of their mean size (HSE06 by 0.31 eV and PBEsol by 0.29 eV), and by 1.1 at most, and had the right sign in 14 of the 14 of 0.2 eV or more. It missed 4 distances between lines of unlike elements by 0.34 eV on average, or 0.16% (HSE06 by 0.26 eV and PBEsol by 0.53 eV), and by 0.5 at most. That met our own marks. It had no case like this one, with such a species on this sort of substrate, so these values' errors may be larger. The scale of Ga, In and Zn is set in a metallic crystal, and carries over to other materials less well. On such scales r²SCAN's binding energies of gases were off from measurements by -0.1 to +0.1 eV for Sn, -1.2 to -0.3 eV for Ti, -1.1 to -0.3 eV for Cr, +0.3 to +0.4 eV for Fe and +0.2 to +0.9 eV for Co (at most 0.3%), and no other element was tested. A distance between such a line and another element's has that error too, and shifts between like compounds should be surer. On the molecules by which we chose the PAW files, r²SCAN's shifts differed on average from those of all-electron PySCF, whose whole core relaxes, by 0.10 eV for B (3%; 5 molecules; 0.12 eV in the final-state part alone), 0.04 eV for Ga (2%; 4 molecules; 0.29 eV in the final-state part alone), 0.04 eV for In (2%; 3 molecules; 0.08 eV in the final-state part alone), 0.03 eV for O (2%; 8 molecules; 0.05 eV in the final-state part alone) and 0.14 eV for Zn (6%; 3 molecules; 0.29 eV in the final-state part alone). In tests on a few insulators and semiconductors, a line moved by 0.03 eV on average and 0.16 at most with the holes twice as far apart, at the same coverage (21 holes, in PBEsol); by 0.03 eV on average and 0.10 at most with a thicker slab (9 holes, in PBEsol); by 0.01 eV on average and 0.08 at most with a finer k-mesh (15 holes, in PBEsol); by 0.03 eV on average and 0.13 at most with a cutoff of 600 eV and exact projectors (9 holes, in r²SCAN). Between our thin slabs of one compound, the distance of the substrate's own lines from each other varies by up to about 0.4 eV (0.7 in SrTiO₃). No shift of a surface species from a free molecule was checked against measurements, and such a one also has the error of the face's vacuum level. The lines are for this coverage, and include the field of the species in the other cells. In three PBEsol tests outside metals, a quarter of the coverage moved a line by 0.14 to 0.37 eV, or 14 to 27% of the species' change to the vacuum level. A line also depends on its structure: bonds 0.02 Å shorter moved one molecule's Hf 4f by 0.22 eV.", "substrate": {"about": "Its own lines are of a hole on one atom near the clean slab's middle, which is only 5 Å under its outermost atoms, moved by their initial-state shifts to the mean of that element's atoms there.", "binding_energy_eV": {"In 3d5/2": {"r²SCAN": 450.38, "HSE06": 450.5, "PBEsol": 450.19}, "Ga 2p3/2": {"r²SCAN": 1123.01, "HSE06": 1123.15, "PBEsol": 1122.76}, "Zn 2p3/2": {"r²SCAN": 1027.16, "HSE06": 1027.3, "PBEsol": 1027.0}, "O 1s": {"r²SCAN": 536.04, "HSE06": 536.05, "PBEsol": 536.09}}, "standard_deviation_of_those_atoms'_levels_in_r²SCAN_eV": {"In": 0.25, "Ga": 0.2, "Zn": 0.23, "O": 0.27}, "electronic_permittivity_in_the_slab's_middle_in_r²SCAN": 4.2, "change_of_the_vacuum_level_from_the_clean_face's_in_r²SCAN_eV": -0.4}, "lines": [{"line": "B 1s", "atom": "B1", "which_is": "B in B2H6 (which has no bond to the surface), bonded to 4 H and B", "atoms_like_it_with_itself": 2, "bond_lengths_ang": {"H": [1.18, 1.19, 1.33, 1.37], "B": [1.73]}, "height_over_the_clean_face's_outermost_heavy_atom_ang": 1.4, "binding_energy_eV": {"r²SCAN": 196.41, "HSE06": 196.42, "PBEsol": 196.43}, "shifts": [{"from": "free B2H6's B bonded to 4 H and B", "eV": {"r²SCAN": -0.39, "HSE06": -0.23, "PBEsol": -0.58}, "initial-state_part_in_r²SCAN_eV": 1.06, "final-state_part_in_r²SCAN_eV": -1.45}], "in_r²SCAN": {"bader_charge_without_and_with_the_hole_e": [1.83, -0.05], "species'_gain_of_bader_electrons_with_the_hole": 0.24, "range_of_the_like_atoms'_initial-state_shifts_from_this_one_eV": [0.0, 0.32], "correction_for_the_hole's_images_already_included_eV": 3.0}}], "agreement_of_the_functionals": {"shifts_whose_sign_they_agree_on": 1, "shifts_whose_sign_they_disagree_on": 0, "their_mean_span": "0.35 eV, or 90% of the shifts' mean size"}, "structure": {"about": "In Å, with z along the outward normal. The atoms with lines are numbered, and the rest of the species and the slab's nearest atoms follow.", "cell_ang": [[10.829, 0.0, 0.0], [0.318, 10.751, 0.0], [0.0, 0.0, 24.0]], "atoms": ["B1 0.00 0.00 0.00", "H -0.18 0.79 0.86", "H -0.70 -1.11 0.38", "H 1.08 -0.36 -0.35", "B -1.35 -0.83 -0.69", "H -1.07 -1.73 -1.47", "H -0.77 0.27 -1.05", "H -2.49 -0.61 -0.44", "Zn -1.79 -1.48 -3.18", "O 0.44 2.21 -1.46", "O -1.47 0.37 -3.43", "O -0.47 -2.76 -3.93", "In 1.95 1.47 -2.57", "O -3.65 -1.71 -3.56", "Zn 0.50 -4.31 -2.99", "O 1.33 -0.11 -3.75", "Zn 1.55 -1.94 -3.78"]}, "run_times": ["the ground state of a slab in VASP, in PBEsol and then r²SCAN and then HSE06, with its answer to a field (101 atoms): 1,516 s on 16 vCPUs (AMD EPYC).", "a core hole of a slab in VASP, in PBEsol and then r²SCAN and then HSE06 (101 atoms): 921 s on 16 vCPUs (AMD EPYC)."]}